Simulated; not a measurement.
{"formula": "Ti3Pd2Al3", "space_group": "Immm", "property": "magnetic ground state among collinear orders", "method": {"name": "r²SCAN", "program": "dft", "known_error": "On metals with no moment on V to Ni or in an f shell in our tests, it told rightly whether a magnet has a net moment or is an antiferromagnet in 4 of 7, gave moments to 7 of 18 that have no magnetic order, and made weak magnets' moments several times too large. Its competing phases and elements may have used any of our builds. Put on one zero, their energies agreed within 0.13 meV per atom in nine of ten, but about one magnetic run in fifty ended in another state."}, "notes": ["The moments are spins alone, and a site's is that within a sphere whose radius is about 0.4 of its atom's shortest bond.", "A label such as Ti1 counts that element's sites, in the structure's order.", "The polarisation is averaged over about 0.1 eV.", "r²SCAN can give a metal moments that are too large, or that the real one lacks, and can choose the wrong order."], "caution": "Some of these results are doubtful; see the notes after them.", "values": {"magnetic_order": "ferromagnetic", "kind_of_order_is_decided_in_this_method": false, "net_moment_μB_per_formula_unit": 2.03, "magnetisation_T": 0.19, "site_moments_μB": {"Ti1": 0.7, "Ti2": 0.43, "Pd": 0.06}, "spin_polarisation_at_fermi_level_percent": 2, "list_of_orders": [{"order": "spins opposed in none of the Ti1–Ti2 pairs at 2.79 Å, none of the Ti2–Ti2 pairs at 3.84 Å, none of the Ti1–Ti1 pairs at 4.04 Å, none at 4.08 Å and all of the Ti2–Ti2 pairs at 4.68 Å", "energy_meV_per_magnetic_atom": -0.6}, {"order": "parallel spins", "energy_meV_per_magnetic_atom": 0}, {"order": "spins opposed in none of the Ti1–Ti2 pairs at 2.79 Å, none of the Ti2–Ti2 pairs at 3.84 Å, none of the Ti1–Ti1 pairs at 4.04 Å, all at 4.08 Å and half of the Ti2–Ti2 pairs at 4.68 Å", "energy_meV_per_magnetic_atom": 2.6}]}, "structure": {"cell": {"a": 4.045, "b": 4.084, "c": 15.073}, "sites": [["Ti", "2a", 0, 0, 0], ["Ti", "4j", 0.5, 0, 0.1275], ["Pd", "4i", 0, 0, 0.247], ["Al", "2c", 0.5, 0.5, 0], ["Al", "4j", 0.5, 0, 0.3655]], "relaxed_in": "r²SCAN", "starting_structure": "a calculated one from the Alexandria database"}, "ground_state": {"method": "r²SCAN", "program": "dft", "energy_above_hull_meV_per_atom": 36}, "notes_on_the_results": {"notes": ["By their coarse meshes of k-points, the list's energies can be several meV off.", "The magnetic order is undecided, since the lowest states are too close to rank with confidence. One of them has opposed spins and no net moment, and the values are for another.", "No state is clearly lower than this one, of those found from 13 collinear starts. The list's distances and energies, per Ti, are from rougher runs with fewer k-points, on the structure relaxed from parallel spins. With the full k-points, and relaxed only where that promised a gain, the best other state lies 0.2 meV per Ti lower. That is so slight that parallel spins are shown by convention. The list leaves out further states, from +10.5 up."]}}